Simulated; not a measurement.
{"formula": "EuOI", "space_group": "P4/nmm", "property": "dilute substitutional solute", "of": {"solute": "Nb"}, "method": {"name": "r²SCAN+rVV10 supercell, relaxed in a fixed cell and corrected for its strain", "program": "dft", "known_error": "In pure non-magnetic metals, plain r²SCAN missed 22 measured heats of solution by 0.13 eV on average and up to 0.5, 32 changes of volume by 0.6 Å³ and up to 3.8, with transition metals' the worst, and 18 bindings with a vacancy by 0.07 eV and up to 0.2, and all three heats at saturation were 0.3 to 0.7 eV too high; no compound was checked; no magnet was checked in this functional."}, "notes": ["One atom of Nb took the place of one of Eu or O or I in a ferromagnetic supercell of 48 atoms that repeats every 11.3 Å, and the atoms were relaxed in the fixed cell. Each of three unlike sites was calculated.", "The values leave out spin–orbit coupling.", "The remaining notes are on the crystal's structure and ground state.", "r²SCAN can make the volume of a compound of divalent Eu 5% too small. It also binds trivalent Eu too weakly, by about 0.6 eV for each Eu atom beyond its usual error, in our test against measurement."], "caution": "The crystal's structure or ground state is in some doubt; see the notes after the results.", "values": {"replaces": "Eu", "heat_of_solution_from_its_element_eV": -6.1, "chemical_potential_of_the_replaced_atom_for_that_heat_from_its_element_eV": -5.3, "heat_of_solution_at_saturation_eV": -0.77, "change_of_volume_Å3_per_solute_atom": 0.1}, "structure": {"origin_choice": 2, "cell": {"a": 3.98, "c": 9.267}, "sites": [["Eu", "2c", 0.25, 0.25, 0.1236], ["O", "2a", 0.75, 0.25, 0], ["I", "2c", 0.25, 0.25, 0.6694]], "relaxed_in": "r²SCAN+rVV10", "starting_structure": "a measured one from the Crystallography Open Database"}, "ground_state": {"method": "r²SCAN+rVV10", "program": "dft", "energy_above_hull_meV_per_atom": 0, "magnetic_order": "ferromagnetic"}, "notes_on_the_results": {"notes": ["Its heat of solution on Eu is −6.10 eV, counted from bcc Nb (space group Im-3m), so dissolving it gives off heat. By these energies the host can't form from its gas at 1000 K and 1 bar, so that is in the growth that needs the least of it, with a chemical potential, counted from the element at 0 K, of −5.30 eV for Eu, in equilibrium with solid Eu₂O₂I from our own calculations and solid Eu₂O₃. The heat would be −1.29 eV on O and 0.21 eV on I. So those differences needn't be site preferences. The Nb prefers the site of Eu to that of O by 5.54 eV where the host is grown poorest in Eu or I, and the site of Eu to that of O by 4.08 eV where it is poorest in O. At saturation the heat on Eu is −0.77 eV, with chemical potentials, counted from the elements at 0 K, of −4.59 eV for Nb and −4.57 eV for Eu, in equilibrium with solid Eu₂O₂I from our own calculations, solid EuI₂ from the Materials Project and solid EuNbO₄ from the Materials Project. That heat depends on how stable solid Eu₂O₂I really is, for which only a predicted structure was used. With little or no cost even then, it may dissolve far beyond the dilute limit, or form a compound that isn't listed.", "With the Nb on Eu, relaxing moves the nearest atoms: 4 O by 0.16 Å inwards. The Nb ends 0.43 Å off the site, and as nearest neighbours has 4 O at 1.94 Å. By the cell's stress and the host's bulk modulus, each atom of Nb would hardly change the crystal's volume, by 0.1 Å³. The Nb has next to no moment. It changes the crystal's net moment by −4.09 μB.", "With the Nb on O or I, a check fails. It seems to shift the Fermi level of so small a supercell, which can make its energy far too high. That bears only on a much dearer site's figure.", "No site between the atoms was calculated. Each cell was relaxed again after the Nb had been pushed 0.3 Å off its place, so that no symmetry could hold it. That lowered the cell's energy by 0.08 eV for the lone Nb on Eu, 0.41 eV for the lone Nb on O and 0.18 eV for the lone Nb on I, and the results above are for those forms. A lower form may still have been missed. Zero-point motion and the entropy of vibrations are left out.", "The remaining notes are on the crystal's structure and ground state.", "Its Eu has a moment of about 6 μB, which marks it as trivalent, or nearly so. The real trivalent ion has no moment in its ground state, since its orbital moment, which is left out here, cancels its spin. r²SCAN+rVV10 also puts its one empty majority-spin 4f level at or just above the Fermi level, which closes any real gap or makes it far too narrow.", "r²SCAN puts europium's filled 4f states too high, which often closes a gap, and then makes its magnetic order unreliable. In that functional the crystal's electrons nearly fill whole bands, so the real one may well be a semiconductor.", "Spin–orbit coupling takes the ground state's density of states at the Fermi level from 0.68 to 0.99 per eV per atom. So large a change may come from a sharp peak, and is then unreliable.", "r²SCAN+rVV10 can choose the wrong magnetic order in a metal."]}, "run_times": {"this_property": ["Choice of a supercell: 2 s on 16 vCPUs (AMD EPYC).", "r²SCAN+rVV10 single point, 20 runs (spin-polarised): from 13 s (6 atoms, 1,000 k-points) to 7.1 min (48 atoms, 5×5×5 k-mesh) on 16 vCPUs (Intel Xeon), summing to 53 min.", "r²SCAN+rVV10 single point, 3 runs (48 atoms, 5×5×5 k-mesh, spin-polarised): 9.8 to 19 min each on 32 vCPUs (Intel Xeon), summing to 39 min.", "r²SCAN+rVV10 relaxation in a fixed cell, 13 runs (48 atoms, 16 k-points, spin-polarised): from 62 s (4 steps) to 6.7 min (11 steps) on 16 vCPUs (Intel Xeon), summing to 46 min.", "Together these used 47 vCPU-hours.", "Its runs, timed or not, include those on the perfect crystal, but not any shared ones behind its elements' energies and its competing phases."]}}